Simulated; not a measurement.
{"formula": "Nb3S4", "space_group": "P-3m1", "property": "Bader charges", "method": {"name": "r²SCAN+rVV10, with Bader's analysis of the density", "program": "our DFT code", "known_error": "In our tests on over 100 crystals, our DFT code's and VASP's mean charges of an element differed by 0.01 e in the median, and by about 0.3 e at most, in perchlorates, where our DFT code's match a calculation with all the electrons."}, "notes": ["Sites are numbered by element in the order of the structure's list, and are given only where an element's atoms differ by 0.05 e or more.", "A Bader charge is not an oxidation state: in a salt it's usually smaller, and in an alloy it also counts how the atoms share the space.", "Our own script averages the atoms' charges, and gives any maximum of the density on a bond between two like atoms of a non-metal or metalloid to those atoms.", "Electrons between the atoms, as in an electride, count as an atom's unless the density has a maximum there."], "caution": "The crystal's structure or ground state is in some doubt; see the notes after the results.", "values": {"mean_charges_e": {"Nb": 1.41, "S": -1.06}, "charges_of_unlike_sites_e": {"Nb1": 1.32, "Nb2": 1.46, "S1": -1.3, "S2": -0.82}, "mean_basin_volumes_Å3": {"Nb": 13.4, "S": 19.9}}, "structure": {"cell": {"a": 3.292, "c": 12.756}, "sites": [["Nb", "1a", 0, 0, 0], ["Nb", "2c", 0, 0, 0.2601], ["S", "2d", "1/3", "2/3", 0.1311], ["S", "2d", "1/3", "2/3", 0.383]], "relaxed_in": "r²SCAN+rVV10", "starting_structure": "a calculated one from the Alexandria database"}, "ground_state": {"method": "r²SCAN+rVV10", "program": "our DFT code", "energy_above_hull_meV_per_atom": 54, "magnetic_order": "none"}, "notes_on_the_results": {"notes": ["The remaining notes are on the crystal's structure and ground state.", "The crystal lies 54 meV per atom above another structure of this formula, one from the Materials Project in space group P6_3/m."]}, "run_times": {"this_property": ["Our DFT code, r²SCAN+rVV10 single point with Bader charges (7 atoms, 900 k-points): 17 s on 4 vCPUs (AMD EPYC)."]}}